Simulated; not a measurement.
{"step": "cyclo[C(CHCH3)CCHCHCH]* → cyclo[C(CHCH2)CCHCHCH]* + H*", "face": "Ru(10-15)", "about": "Part of a network of reactions for the thermal atomic layer deposition of Ru on itself. The slab was cut from the crystal at rev-vdW-DF2's lattice (a = 2.711, c = 4.276 Å), and is 7.2 Å thick, with its lowest 50% of atoms held. It has narrow (0001) terraces, between steps of both close-packed sorts. In rev-vdW-DF2's tests of this slab with Cl, CO and an adatom, a finer k-mesh than the energies' moved an energy of adsorption by up to 0.01 eV (0.6%), a wider cell (where the site was the same) by 0.01 eV (0.6%), and more held layers by 0.13 eV (7.0%), where the percentages are of those energies' mean size.", "method": "Plane-wave PAW DFT in our DFT code. rev-vdW-DF2 made the structures and vibrations, from starts that learned potentials proposed, and r²SCAN+rVV10, optB88-vdW and RPBE are single points on those structures. optB88-vdW is close kin to rev-vdW-DF2, so their agreement shows little, and RPBE has no dispersion, so it binds large fragments too weakly. A star marks what is adsorbed. Each fragment is alone in its cell on a clean face, where a film that grows is crowded and rough. Energies are electronic, with no zero-point energy unless they say so. The slab is Ru80, with its lowest 40 atoms held, in a cell of 1.35 nm² by 25 Å, with a dipole correction. Its k-mesh is 2×2 shifted for structures and 3×3 for energies, which are extrapolated from a Gaussian smearing of 0.2 eV. Each energy had a search for lower electronic states. rev-vdW-DF2's also tested for a magnet, and the other methods have spin only where it found one. Wavenumbers are with the slab held still, so by the reduced mass the stretch of a bond to one of its atoms is too low, by up to about half where that atom is much the lighter. Reactants and products are each at their lowest found, and apart, from runs that aren't among those timed here. Atoms count as bonded within 1.22 times the sum of their covalent radii plus 0.1 Å, and hollows of different stacking aren't told apart.", "search": "The learned potential PET-MAD began 18 scans and 40 guesses with the bonds half made, and refined the lowest, which it also tried at 24 other places. Another learned potential climbed from 32 copies of the lowest tops. DFT tried 3 of the lowest paths, and a lower one may exist. Moves between sites and conformers are taken to be faster than the step. One calculator jumped between all these structures, which is the likely cause of any warning on its trajectory's energy.", "known_errors": ["Against 15 barriers of small molecules on Ru, Rh, Ir and NiAl, derived from measurements (three are those of functionals that match molecular beams, one of them RPBE), the mean absolute error was 0.41 eV (46% of the mean size) in rev-vdW-DF2, 0.50 (55%) in r²SCAN+rVV10, 0.35 (39%) in optB88-vdW and 0.16 (18%) in RPBE. On average rev-vdW-DF2 put the 7 from the gas 0.56 eV (77%) too low, the 5 splittings on the surface 0.29 eV (31%) too low and the 3 recombinations 0.28 eV (22%) too high. In rev-vdW-DF2, 29 differences between them of over 0.2 eV (0.87 on average) were 58% off, and 86% had the right sign. So rev-vdW-DF2 missed our pass mark (0.2 eV and 25%, with differences under 50% off and 85% right in sign). RPBE met it. Trends between faces are barely tested. No measured case had a halogen, a precursor or a large ligand, or was on Mo or a silicide.", "A random 162 steps were searched again on PET-MAD alone, about three times as hard and from another seed. In rev-vdW-DF2 its top was over 0.1 eV lower (about 14% of a typical barrier) in 24, and that much higher in 11. Only 10 of the lower ones were converged saddles that lead to the products, and those were at most 0.5 eV lower.", "As a test of the program alone, VASP made r²SCAN+rVV10 single points on the same structures for 1099 steps of smaller fragments without spin. Its barriers differed from our DFT code's by a mean 0.004 eV (0.6% of their mean size), and by at most 0.03."], "outcome": "The top is a saddle that was converged on DFT's forces, with a negative curvature along its mode. DFT relaxations from its two sides gave the structures before and after it. Those could stop at 0.05 eV/Å, so either may be a shelf and no true minimum.", "top_above_the_reactants_eV": {"rev-vdW-DF2": 0.35, "r²SCAN+rVV10": 0.33, "optB88-vdW": 0.41, "RPBE": 0.4, "range": "0.08 eV, 21% of their mean size (0.08 eV without RPBE)"}, "reaction_energy_eV": {"rev-vdW-DF2": -0.62, "r²SCAN+rVV10": -0.75, "optB88-vdW": -0.54, "RPBE": -0.53, "range": "0.22 eV, 36% of their mean size (0.21 eV without RPBE)", "signs": "agree"}, "rates": {"about": "By transition-state theory, at kT/h over the highest in free energy of the top and the two sides, with no tunnelling, diffusion or count of equivalent paths. Where two fragments meet, a constant is per site, and is to be multiplied by both coverages. The adsorbate's atoms vibrate harmonically on a rigid slab, with imaginary modes and those under 50 cm⁻¹ raised to that, which understates the entropy of what is loosely bound.", "°C": [200, 300, 400], "forward": {"rev-vdW-DF2_zero_point_change_to_the_top_eV": -0.05, "rev-vdW-DF2_prefactor_over_the_top_at_300_°C_per_s": "4.0e+12", "log10_rate_constant_per_s": {"rev-vdW-DF2": [9.3, 9.9, 10.3], "r²SCAN+rVV10": [9.5, 10.1, 10.4], "optB88-vdW": [8.7, 9.4, 9.9], "RPBE": [8.8, 9.5, 9.9], "range": [0.8, 0.7, 0.5], "range_without_RPBE": [0.8, 0.7, 0.5]}}, "backward": {"rev-vdW-DF2_zero_point_change_to_the_top_eV": 0.06, "rev-vdW-DF2_prefactor_over_the_top_at_300_°C_per_s": "6.4e+12", "log10_rate_constant_per_s": {"rev-vdW-DF2": [1.7, 3.7, 5.0], "r²SCAN+rVV10": [0.6, 2.8, 4.3], "optB88-vdW": [2.0, 3.9, 5.2], "RPBE": [2.3, 4.1, 5.4], "range": [1.7, 1.3, 1.1], "range_without_RPBE": [1.4, 1.1, 0.9]}}}, "in_rev-vdW-DF2": {"apart": {"cyclo[C(CHCH3)CCHCHCH]*": "C to 1 Ru (×4); C to 3 Ru; C to 2 Ru", "cyclo[C(CHCH2)CCHCHCH]*": "C to 1 Ru (×5); C to 3 Ru; C to 2 Ru", "H*": "H to 2 Ru"}, "along_the_path": {"before": {"eV_against_the_top_on_the_structures_mesh": -0.33, "parting_C1–H2_Å": 1.11, "bonded": "C to 1 Ru (×4); C to 3 Ru; C to 2 Ru"}, "top": {"eV_against_the_top_on_the_structures_mesh": 0.0, "parting_C1–H2_Å": 1.18, "bonded": "C to 1 Ru (×5); C to 3 Ru; C to 2 Ru"}, "after": {"eV_against_the_top_on_the_structures_mesh": -0.82, "parting_C1–H2_Å": 2.84, "bonded": "C to 1 Ru (×5); H to 2 Ru; C to 3 Ru; C to 2 Ru"}}, "at_the_top": {"bonds_to_the_slab_Å": {"C1–Ru(s)": [2.52], "C5–Ru(s)": [2.16], "C7–Ru(s)": [2.32], "C8–Ru(s)": [2.02, 2.41, 2.43], "C9–Ru(s)": [2.42, 2.44], "C11–Ru(s)": [2.19], "C13–Ru(s)": [2.12]}, "own_bonds_Å": {"C1–H2": 1.18, "C1–C5": 1.51, "C5–C7": 1.48, "C7–C8": 1.47, "C8–C9": 1.47, "C9–C11": 1.46, "C7–C13": 1.47, "C11–C13": 1.47}, "bader_charge_e": -0.82, "bader_charges_e": {"C1": -0.05, "C5": -0.12, "C7": -0.12, "C8": -0.31, "C9": -0.17, "C11": -0.14, "C13": -0.15}, "work_function_eV": {"clean": 4.87, "with_it": 4.26}, "d_band_centre_of_the_bonded_atoms_when_clean_eV": -1.46, "largest_move_of_a_slab_atom_Å": 0.15, "wavenumbers_cm-1": "113i 105 118 193 222 265 293 298 353 426 485 559 601 611 708 747 758 801 828 876 940 964 968 993 1014 1053 1116 1180 1241 1264 1281 1292 1324 1332 1374 1990 2915 2955 3029 3034 3046 3076", "structure_Å": "C1 0.00 0.00 1.87; H2 -1.00 -0.24 1.29; H3 -0.25 0.92 2.41; H4 0.08 -0.86 2.54; C5 1.21 0.15 0.98; H6 1.96 -0.64 1.15; C7 1.82 1.48 0.84; C8 1.06 2.67 0.42; C9 1.77 3.84 0.95; H10 1.26 4.77 1.21; C11 2.96 3.39 1.66; H12 3.40 3.94 2.49; C13 3.00 1.92 1.60; H14 3.43 1.32 2.41; Ru(s) -0.18 -0.24 -0.63; Ru(s) 1.84 1.36 -1.48; Ru(s) 1.54 4.07 -1.47; Ru(s) -0.62 2.49 -0.69; Ru(s) 3.90 4.30 -0.09; Ru(s) 4.22 1.63 -0.12"}}, "run_times": ["a search for a fragment's poses with the learned potential PET-MAD (94 atoms): 713 s on 16 vCPUs (AMD EPYC).", "a search for a step's saddles with the learned potential PET-MAD (94 atoms): 1,005 s on 16 vCPUs (Intel Xeon).", "rev-vdW-DF2 search for a saddle and its ends in our DFT code, with the learned potential PET-MAD choosing the steps, 2 runs (94 atoms): 919 to 1,939 s each on 16 vCPUs (AMD EPYC, Intel Xeon).", "rev-vdW-DF2 relaxation of a slab in our DFT code (80 atoms): 45 s on 16 vCPUs (AMD EPYC).", "rev-vdW-DF2 single point on a slab in our DFT code, with a search for lower electronic states, 3 runs (80 to 94 atoms): 31 to 1,449 s each on 16 vCPUs (AMD EPYC, Intel Xeon).", "r²SCAN+rVV10 single point on a slab in our DFT code, with a search for lower electronic states, 2 runs (80 to 94 atoms): 170 to 250 s each on 16 vCPUs (AMD EPYC).", "optB88-vdW single point on a slab in our DFT code, with a search for lower electronic states, 2 runs (80 to 94 atoms): 45 to 78 s each on 16 vCPUs (AMD EPYC).", "RPBE single point on a slab in our DFT code, with a search for lower electronic states, 2 runs (80 to 94 atoms): 39 to 167 s each on 16 vCPUs (AMD EPYC, Intel Xeon).", "searches for saddles and their ends with a learned potential, and not DFT (94 atoms): 18 s on one shared H100.", "rev-vdW-DF2 force constants of an adsorbate by finite differences in our DFT code, 3 runs (94 atoms): 630 to 815 s each on 16 vCPUs (AMD EPYC)."]}